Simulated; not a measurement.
{"formula": "CaBiAlO4", "space_group": "Cmcm", "property": "electric field gradients and quadrupole couplings", "method": {"name": "r²SCAN", "program": "dft", "known_error": "In our tests on 74 crystals, 83 quadrupole couplings of various elements lay typically 10% from the measured ones, and within 25% four times in five, though small ones can be far off."}, "notes": ["The gradients are for atoms at rest. Vzz is the tensor's principal value of largest size. A coupling is the size of eQVzz/h, for the isotope's tabulated quadrupole moment Q (Stone, IAEA, INDC(NDS)-0833, 2021, and for Bi arXiv:2503.19488). A site's number counts its element's sites in the structure's order. The gradients are calculated with harder PAW data than usual, which can change the gradients at elements other than Bi by about a tenth.", "Spin–orbit coupling is left out, which can move the gradients at and beside Bi. In our tests it moved some heavy elements' by next to nothing, and Bi's in Bi₂Se₃ by over half.", "The remaining notes are on the crystal's structure and ground state.", "With spin–orbit coupling a gap in r²SCAN is usually too narrow, so it needn't be nearer the real one than the gap without."], "structure": {"cell": {"a": 5.912, "b": 9.34, "c": 7.184}, "sites": [["Ca", "4a", 0, 0, 0], ["Bi", "4c", 0, 0.3291, 0.25], ["Al", "4c", 0, 0.6476, 0.25], ["O", "8f", 0, 0.2458, 0.5533], ["O", "8g", 0.2268, 0.5175, 0.25]], "relaxed_in": "r²SCAN", "starting_structure": "a calculated one from the Alexandria database"}, "values": {"sites": {"Ca": {"Vzz_1e21_V_per_m2": -3.04, "asymmetry": 0.22, "isotope": "43Ca", "quadrupole_coupling_size_MHz": 3.0, "highest_NQR_line_MHz": 0.639}, "Bi": {"Vzz_1e21_V_per_m2": 30.4, "asymmetry": 0.41, "Vzz_axis": "along a", "isotope": "209Bi", "quadrupole_coupling_size_MHz": 310, "highest_NQR_line_MHz": 50.9}, "Al": {"Vzz_1e21_V_per_m2": 2.79, "asymmetry": 0.28, "isotope": "27Al", "quadrupole_coupling_size_MHz": 9.9, "highest_NQR_line_MHz": 2.93}, "O1": {"Vzz_1e21_V_per_m2": 2.29, "asymmetry": 0.76, "isotope": "17O", "quadrupole_coupling_size_MHz": 1.42, "highest_NQR_line_MHz": 0.391}, "O2": {"Vzz_1e21_V_per_m2": 5.79, "asymmetry": 0.25, "isotope": "17O", "quadrupole_coupling_size_MHz": 3.59, "highest_NQR_line_MHz": 1.06}}}, "ground_state": {"method": "r²SCAN", "program": "dft", "energy_above_hull_meV_per_atom": 104, "magnetic_order": "none"}, "notes_on_the_results": {"notes": ["By Löwdin's projections, Bi's p orbital along the axis of Vzz holds 0.48 electrons, and the two across it 0.56 each on average. These counts move charge from anions to cations, so they compare only between sites with like neighbours, and to about 0.03 electron. In our tests an imbalance of under 0.2 electron followed the gradient poorly.", "The remaining notes are on the crystal's structure and ground state.", "Without spin–orbit coupling, a wide gap in r²SCAN of an oxide of Bi is typically within about 10% of the measured edge of absorption."]}, "run_times": {"this_property": ["r²SCAN single point with electric field gradients (14 atoms, 192 k-points, 800 eV cutoff): 29 s on 4 vCPUs (AMD EPYC).", "r²SCAN single point (14 atoms, 192 k-points): 16 s on 4 vCPUs (AMD EPYC).", "Together these used 3.0 vCPU-minutes."]}}